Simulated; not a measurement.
{"formula": "TlCuZrSe3", "space_group": "Cmcm", "property": "refractive index and optical absorption", "method": {"name": "r²SCAN by independent particles, moved to HSE06's gap, without excitons, local fields, phonons or spin–orbit coupling", "program": "dft", "known_error": "In our tests on 54 crystals with direct gaps over 1.2 eV, it missed the refractive index measured below the gap by 3% on average, while Abbe numbers were about a quarter too high, and absorption near the edge was often only half the measured."}, "notes": ["If p, d or f levels of Tl form a band edge, spin–orbit coupling mixes them, which can brighten a weak or forbidden transition, though not one that parity forbids, and can shrink the spread between polarisations.", "The onsets share the error of HSE06's gap. In our tests on nine compounds of Cu with an early transition metal, HSE06 was usually too wide, by 0.3 eV on average, and in two such oxides of Ag it was within 0.25.", "The remaining notes are on the crystal's structure and ground state.", "r²SCAN puts Cu's and Ag's filled d levels too high, so such a compound's gap is typically 0.6 to 1.1 eV too narrow, and can close."], "caution": "Some of these results are doubtful; see the notes after them.", "structure": {"cell": {"a": 3.872, "b": 14.686, "c": 10.185}, "sites": [["Tl", "4c", 0, 0.2509, 0.25], ["Cu", "4c", 0, 0.5356, 0.25], ["Zr", "4a", 0, 0, 0], ["Se", "4c", 0, 0.9341, 0.25], ["Se", "8f", 0, 0.3749, 0.552]], "relaxed_in": "r²SCAN", "starting_structure": "a calculated one from the Materials Project"}, "values": {"refractive_index_at_long_wavelengths": 3.23, "electronic_permittivity": 10.5, "refractive_index_at_589_nm": 3.75, "refractive_index_at_589_nm_by_polarisation": {"along a": 3.8, "along b": 3.29, "along c": 4.13}, "birefringence_at_long_wavelengths": 0.341, "birefringence_at_589_nm": 0.84, "abbe_number": null, "onset_of_direct_absorption_at_1_per_μm_eV": 1.21, "onset_above_band_gap_eV": 0.16, "onset_of_direct_absorption_at_10_per_μm_eV": 2.22, "direct_absorption_at_589_nm_per_μm": 8.4, "efficiency_of_an_ideal_solar_cell_0.5_μm_thick_by_direct_absorption_percent": 27.7}, "ground_state": {"method": "r²SCAN", "program": "dft", "energy_above_hull_meV_per_atom": 0, "magnetic_order": "none"}, "notes_on_the_results": {"notes": ["Every transition is moved up by 0.52 eV, which makes the least direct gap 1.09 eV, as in HSE06. The band gap in HSE06 is 1.05 eV, and without phonons nothing is absorbed between the two.", "The transition across r²SCAN's least direct gap, at Γ, is forbidden or nearly so: its Kane energy 2|p|²/m is under 0.01 eV. The first transition at that point whose mean Kane energy is 1 eV or more lies 0.94 eV higher.", "Some polarisation reaches 1 per μm at 1.18 eV, and at 1.55 eV all of them do, a spread of 0.37 eV. By axis, it is first reached at 1.18 eV along a, 1.55 eV along b and 1.53 eV along c.", "Up to 8 eV, the mean ε₂, smoothed, has peaks of 16 at 2.9 eV and 12 at 4.9 eV.", "Light of 589 nm lies above the direct gap, so the index there is the real part of a complex one, which we haven't tested and which can change fast with the wavelength. The mean index rises by 0.6010 from 656 to 486 nm, for an Abbe number of 4.6, which doesn't count, since the crystal absorbs at or near those wavelengths.", "Sunlight (AM1.5G) offers 45.6 mA/cm² above the band gap of 1.05 eV, of which a film 500 nm thick on a mirror, with no reflection at its front, absorbs 39.8. With only the radiative loss of a perfect absorber with that gap, a film's efficiency would be 27.7%.", "Spin–orbit coupling, which is left out, narrows the least direct gap by 0.05 eV, and may move the onsets by as much."]}, "run_times": {"this_property": ["HSE06 single point with band energies (12 atoms, 81 k-points, bands at 5 k-points): 56 s on 16 vCPUs (AMD EPYC).", "r²SCAN single point with independent-particle optics, 2 runs (12 atoms, 120 k-points): 36 s (1 k-point for the optics, 29 empty bands) and 15 min (64 empty bands) on 4 vCPUs (AMD EPYC).", "Together these used 76 vCPU-minutes."]}}